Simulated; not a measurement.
{"formula": "NbCo", "space_group": "Cmcm", "property": "plasma frequency and Fermi velocity", "method": {"name": "r²SCAN", "program": "The DFT code and BoltzTraP2 26.3.1", "known_error": "In our tests on 28 metals, its plasma frequencies missed the measured ones by 13% in the median and were mostly too high, most of all in the magnets Fe and FeSn, at 1.7 and 2.6 times the measured."}, "notes": ["BoltzTraP2 interpolated the bands from 564 irreducible k-points. The sums over the Fermi surface are at 300 K, without spin–orbit coupling. The plasma frequency is Drude's, unscreened. All electrons are taken to have one mean free path λ, which isn't calculated. Correlations that make electrons heavier are left out.", "These are the figures of the magnetic order that is given, and can change much with that order.", "The remaining notes are on the crystal's structure and ground state.", "r²SCAN puts the magnetic metals Cr, Fe and Co too low in energy beside many of their compounds, so one that has been made can seem unstable, most of all where that element is among its competing phases.", "r²SCAN can give a metal moments that are too large, or that the real one lacks, and can choose the wrong order."], "values": {"plasma_frequency_eV": 2.25, "rms_fermi_velocity_1e5_m_per_s": 2.71, "resistivity_times_mean_free_path_1e-16_ohm_m2": 31.1, "lowest_plasma_frequency_eV": 1.96, "highest_plasma_frequency_eV": 2.4, "resistivity_times_mean_free_path_along_best_axis_1e-16_ohm_m2": 27.0, "resistivity_times_mean_free_path_along_worst_axis_1e-16_ohm_m2": 41.1}, "structure": {"cell": {"a": 2.975, "b": 9.523, "c": 4.054}, "sites": [["Nb", "4c", 0, 0.1424, 0.25], ["Co", "4c", 0, 0.4124, 0.25]], "relaxed_in": "r²SCAN", "starting_structure": "a calculated one from the Alexandria database"}, "ground_state": {"method": "r²SCAN", "program": "dft", "energy_above_hull_meV_per_atom": 69, "magnetic_order": "antiferromagnetic"}, "notes_on_the_results": {"notes": ["The plasma frequency is 2.40 eV along a, 2.37 along b and 1.96 along c, with a root mean square of 2.25. On their own k-mesh, these sums have 0.38 states per eV and atom at the Fermi level.", "The resistivity times λ is 27.0 × 10⁻¹⁶ Ω m² along a, 28.5 along b and 41.1 along c, with a harmonic mean of 31.1.", "The remaining notes are on the crystal's structure and ground state.", "The crystal lies 69 meV per atom above another structure of this formula, one built by analogy with a form of NbRh, in space group Pm-3m."]}, "run_times": {"this_property": ["r²SCAN single point with band energies, 3 runs (4 atoms, 3,600 k-points, spin-polarised): from 19 s (bands at 228 k-points) to 39 s (bands at 564 k-points) on 16 vCPUs, summing to 81 s.", "BoltzTraP2, band interpolation and Boltzmann transport, 2 runs (4 atoms, 8 bands): 7 s (228 irreducible k-points) and 9 s (564 irreducible k-points) on 4 vCPUs (AMD EPYC).", "Together these used 23 vCPU-minutes."]}}